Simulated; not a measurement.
{"formula": "CaY2SnO6", "space_group": "R3", "property": "dielectric response", "method": {"name": "r²SCAN perturbation theory, at 0 K", "program": "dft", "known_error": "In our tests against measurements, in r²SCAN, electronic permittivities of main-group and closed-shell compounds were typically 4% too high (65 crystals), and static ones under 20 were 4% off (85, mostly measured at room temperature)."}, "notes": ["The indices and the reflectance, at normal incidence, hold well below the gap and above the vibrations, and the polarisability is by Clausius and Mossotti's relation. A single permittivity is a mean over directions, and the single index and the reflectance follow from the mean electronic permittivity. The principal indices are listed lowest first, and the birefringence is their spread.", "Tensors have x along a and y in the plane of a and b, and a Born tensor is that of the atom at its site's listed position, with a row for each direction of the field. An element's sites are numbered in the structure's order.", "The listed frequencies are harmonic, at Γ and transverse, with each degenerate set given once. Stability away from Γ wasn't calculated.", "The static permittivity is for a cell that keeps its shape, so it leaves out any part from a piezoelectric strain.", "The values leave out spin–orbit coupling.", "The remaining notes are on the crystal's structure and ground state.", "The gap in r²SCAN is typically 20 to 30% too narrow, by our tests."], "structure": {"cell": {"a": 5.678, "c": 14.918}, "sites": [["Ca", "3a", 0, 0, 0], ["Y", "3a", 0, 0, 0.2184], ["Y", "3a", 0, 0, 0.7219], ["Sn", "3a", 0, 0, 0.5111], ["O", "9b", 0.0051, 0.3704, 0.7792], ["O", "9b", 0.0553, 0.6689, 0.2723]], "relaxed_in": "r²SCAN", "starting_structure": "a calculated one from the Alexandria database"}, "values": {"static_permittivity": 12.6, "electronic_permittivity": 3.76, "ionic_permittivity": 8.89, "refractive_index": 1.94, "principal_refractive_indices": [1.904, 1.955, 1.955], "birefringence": 0.051, "reflectance_below_the_gap": 0.102, "electronic_polarisability_Å3_per_formula_unit": 15.9, "static_permittivity_tensor": [[12.3, 0, 0], [0, 12.3, 0], [0, 0, 13.4]], "electronic_permittivity_tensor": [[3.82, 0, 0], [0, 3.82, 0], [0, 0, 3.63]], "born_charges_e": [{"site": "Ca", "mean": 2.45, "tensor": [[2.5, 0.1, 0], [-0.1, 2.5, 0], [0, 0, 2.34]]}, {"site": "Y1", "mean": 3.7, "tensor": [[4.01, -0.14, 0], [0.14, 4.01, 0], [0, 0, 3.09]]}, {"site": "Y2", "mean": 3.82, "tensor": [[3.75, -0.05, 0], [0.05, 3.75, 0], [0, 0, 3.96]]}, {"site": "Sn", "mean": 3.92, "tensor": [[3.97, 0.1, 0], [-0.1, 3.97, 0], [0, 0, 3.82]]}, {"site": "O1", "mean": -2.31, "tensor": [[-2.42, 0, 0.42], [-0.03, -2.35, -0.38], [0.51, -0.45, -2.14]]}, {"site": "O2", "mean": -2.33, "tensor": [[-2.6, 0.26, -0.14], [0.3, -2.11, 0.37], [-0.08, 0.4, -2.27]]}], "infrared_active_frequencies_cm-1": [151, 186, 209, 217, 247, 252, 273, 307, 311, 340, 377, 386, 424, 466, 480, 532, 584, 602], "permittivity_that_each_adds": [0.15, 0.22, 0.42, 0.51, 1.38, 0.04, 0.68, 0.49, 1.78, 0.01, 1.06, 0.57, 1.1, 0.17, 0.23, 0.08, 0.0, 0.0], "other_optical_frequencies_cm-1": [], "highest_polar_longitudinal_frequency_cm-1": 642}, "ground_state": {"method": "r²SCAN", "program": "dft", "energy_above_hull_meV_per_atom": 58, "magnetic_order": "none"}, "notes_on_the_results": {"notes": ["Of the 8.89 that the ions add to the mean permittivity, 1.78 comes from the vibration at 311 cm⁻¹ (kinetic energy 77% O and 15% Sn), 1.38 from that at 247 cm⁻¹ (46% Ca, 36% O and 18% Y) and 1.10 from that at 424 cm⁻¹ (91% O). The lowest vibration that adds 0.1 or more is at 151 cm⁻¹ (64% Y and 23% Sn), and adds 0.15. The polar vibrations' mean frequency, weighted by what each adds and taken over inverse squares, is 286 cm⁻¹.", "The lowest optical vibration's kinetic energy is 64% Y and 23% Sn, and the highest one's 100% O."]}, "run_times": {"this_property": ["r²SCAN DFPT Γ-point phonons, permittivity and Born charges with their ground state (10 atoms, 4×4×4 k-mesh, further k-points of its own for the field's response): 22 s on 16 vCPUs (Intel Xeon)."]}}